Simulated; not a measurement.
{"formula": "ZnSiSb2", "space_group": "I-42d", "property": "point defect", "of": {"defect": "Li on Zn's site"}, "method": {"name": "DD-RSH-CAM supercell at one k-point, with the atoms held where r²SCAN+rVV10 left them after a search in PBEsol, and corrected for its size", "program": "VASP 6.6.1, with our DFT code for the band gap and the permittivities, and pydefect 0.10.1 for the correction", "known_error": "Four deep acceptors' levels were 0.4 to 1.2 eV deeper than measured."}, "notes": ["Charges from +1 to −1 were calculated, in a supercell of 48 atoms whose images lie 11.2 Å apart. There, at one mean-value k-point, away from Γ, VASP relaxed eight defect structures with PBEsol, and then, with r²SCAN+rVV10, the best at each charge that the defect held. A relaxation stops, often at its first step in the second functional, once it is predicted to gain under 4 meV more in the first or 8 meV in the second, and that gain is counted. One that runs out of steps may have up to 50 meV left. The size correction (after Kumagai and Oba) uses a static permittivity of 14.8 to 15.1 by axis.", "Only the nearest neighbours are listed, so longer bonds may be left out.", "A shallow level's depth isn't the hybrid's own, since the model takes its mass and permittivity from the study in r²SCAN.", "The remaining notes are on the crystal's structure and ground state.", "Without spin–orbit coupling, a narrow gap in r²SCAN+rVV10 of a compound of Sb, Te, Hg or Tl can be too wide as well as too narrow.", "With spin–orbit coupling a gap in r²SCAN+rVV10 is usually too narrow, so it needn't be nearer the real one than the gap without."], "caution": "Some of these results are doubtful; see the notes after them.", "structure": {"cell": {"a": 6.038, "c": 11.898}, "sites": [["Zn", "4a", 0, 0, 0], ["Si", "4b", 0, 0, 0.5], ["Sb", "8d", 0.2541, 0.25, 0.125]], "relaxed_in": "r²SCAN+rVV10", "starting_structure": "a calculated one from the Alexandria database"}, "values": {"host_band_gap_eV": 1.09, "stable_charges": [0, -1], "transition_levels": [{"charges": "0/-1", "above_valence_band_eV": 0.01, "below_conduction_band_eV": 1.07, "kind": "shallow acceptor"}]}, "ground_state": {"method": "r²SCAN+rVV10", "program": "our DFT code", "energy_above_hull_meV_per_atom": 40, "magnetic_order": "none"}, "notes_on_the_results": {"notes": ["VASP then ran DD-RSH-CAM on two of the defect's structures and on the perfect cell, with the atoms held. Those are the states that were stable in r²SCAN or might become so, and the hybrid hasn't tested any other charge. The valence-band top is the perfect cell's highest level, moved by r²SCAN's step from its k-point to the true top, and the gap of 1.1 eV is DD-RSH-CAM's by our DFT code. These values leave out spin–orbit coupling, which narrows the ground state's gap by 0.19 eV. DD-RSH-CAM's share of exact exchange falls from 100% at short range to 7% at long range, which is the inverse of the crystal's electronic permittivity, and is half way between at 0.4 Å.", "As the Fermi level rises through the gap, the defect's charge goes from 0 to −1. (0/−1) is shallow: no deeper state of its hole was found, and a hydrogen-like model with a calculated band mass of 0.22 free-electron masses binds it by roughly 0.014 eV. No positive state was found to be stable in the gap.", "Counting from the valence-band top, the study from r²SCAN+rVV10's energies, in HSE06's gap of 1.2 eV, has (0/−1) shallow, about 0.014 eV from the valence-band top by a hydrogen-like model.", "At a charge of −1, it has 4 Sb at 2.60 Å, where Zn had 4 Sb at 2.62 Å.", "In DD-RSH-CAM some of the charge is in a band at a charge of 0, so that state is left out.", "These further numbers aren't settled. A state at a charge of 0 isn't counted, since some of the charge is in a band. If it is counted, then by DD-RSH-CAM's own states, at 0 and −1, (0/−1) lies 0.01 eV above the valence-band top. The energy of so spread a hole depends on the cell. At its one k-point, the perfect crystal's highest filled level lies 0.28 eV below the valence-band top, and the hole gains up to 0.12 eV by exchange with itself."]}, "run_times": {"this_property": ["Our DFT code, r²SCAN DFPT permittivity and Born charges with their ground state (8 atoms, 5×5×5 k-mesh, 9×9×9 k-mesh for the density and further k-points of its own for the field's response): 1.9 min on 16 vCPUs (AMD EPYC).", "Our DFT code, RPA@r²SCAN dielectric matrix at one q-point with its ground state (8 atoms, 4 k-points, 905 empty bands, 150 eV screening cutoff): 30 s on 16 vCPUs (Intel Xeon).", "Our DFT code, DD-RSH-CAM single point (8 atoms, 75 k-points): 59 s on 16 vCPUs (Intel Xeon).", "Our DFT code, DD-RSH-CAM's screened stand-in single point with band energies (8 atoms, 75 k-points, bands at 5 k-points): 1.8 min on 16 vCPUs (Intel Xeon).", "Our DFT code, r²SCAN single point, 2 runs (8 atoms): 7 s (75 k-points) and 12 s (200 k-points) on 4 vCPUs (AMD EPYC).", "Our DFT code, r²SCAN single point with band energies, 2 runs (8 atoms, 5×5×5 k-mesh): 12 s (bands at 24 k-points) and 17 s (bands at 70 k-points) on 4 vCPUs (AMD EPYC).", "Our DFT code, HSE06 single point with band energies (8 atoms, 75 k-points, bands at 5 k-points): 73 s on 16 vCPUs (Intel Xeon).", "Our DFT code, r²SCAN single point with band energies (8 atoms, 5×5×5 k-mesh, bands at 4 k-points): 13 s on 4 vCPUs (Intel Xeon).", "Our DFT code, r²SCAN DFPT Γ-point phonons, permittivity and Born charges with their ground state (8 atoms, 5×5×5 k-mesh, 9×9×9 k-mesh for the density and further k-points of its own for the field's response): 2.8 min on 16 vCPUs (Intel Xeon).", "pydefect, finite-size charge corrections, 8 runs: 2 to 3 s each on 4 vCPUs (AMD EPYC), summing to 22 s.", "Its runs, timed or not, include those on the perfect crystal, and the semilocal search for the defect's structures."]}}